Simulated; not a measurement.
{"formula": "YAuSe2", "space_group": "P-42_1m", "property": "relaxed structure and formation energy", "method": {"name": "r²SCAN", "program": "dft", "known_error": "On compounds other than oxides and halides in our tests, it missed measured formation enthalpies by 0.06 eV per atom and volumes by 1.6% on average. Its competing phases and elements may have used any of our builds. Put on one zero, their energies agreed within 0.13 meV per atom in nine of ten, but about one magnetic run in fifty ended in another state."}, "notes": ["A learned potential took the relaxation's first steps, and DFT finished it. No distortion of lower symmetry was looked for, except any that an order of spins or orbitals brings, so the crystal may be unstable against one.", "The values with spin–orbit coupling rest on a further run, with no atom moved. All the others leave it out.", "The hull is built from a list of measured and predicted phases of these elements, in the same method. Most of those were relaxed by a learned potential and then loosely by DFT, which in a few left the potential's cell as it was.", "In our tests the cohesive energies of 22 transition metals missed by 0.4 eV per atom on average, and a compound carries its elements' errors in proportion.", "The formation energy is relative to hcp Y (ferromagnetic in r²SCAN, unlike the real metal; the moments lower that metal by about 40 meV per Y atom), fcc Au and trigonal Se."], "caution": "Some of these results are doubtful; see the notes after them.", "structure": {"cell": {"a": 6.564, "c": 4.478}, "sites": [["Y", "2c", 0, 0.5, 0.1902], ["Au", "2a", 0, 0, 0], ["Se", "4e", 0.2003, 0.7003, 0.7112]], "relaxed_in": "r²SCAN", "before_relaxation": {"source": "a calculated one from the Alexandria database", "space_group": "P-42_1m", "cell": {"a": 6.562, "c": 4.546}, "sites": [["Y", "2c", 0, 0.5, 0.1796], ["Au", "2a", 0, 0, 0], ["Se", "4e", 0.2006, 0.7006, 0.7052]]}}, "values": {"formation_energy_eV_per_atom": -1.313, "energy_above_hull_meV_per_atom": 93, "cohesive_energy_eV_per_atom": 4.46, "band_gap_eV": 0.67, "gap_is_direct": false, "least_direct_gap_eV": 0.72, "density_g_per_cm3": 7.64, "volume_Å3_per_atom": 24.11, "magnetic_order": "none", "formation_energy_with_spin_orbit_eV_per_atom": -1.305, "band_gap_with_spin_orbit_eV": 0.67, "least_direct_gap_with_spin_orbit_eV": 0.71, "dimensions_of_bonding": 3, "is_polar": false, "nearest_neighbours_Å": {"Au–Se": 2.7, "Y–Se": 2.82}, "neighbours": {"Y": "6 Se (2 at 2.82, 2 at 2.84 and 2 at 2.98 Å) and 4 Au at 3.39 Å [YSe₆ octahedron, angles 77 to 101°]", "Au": "4 Se at 2.70 Å and 4 Y at 3.39 Å [AuSe₄ tetrahedron, angles 103 to 123°]", "Se": "2 Au at 2.70 Å and 3 Y (1 at 2.82, 1 at 2.84 and 1 at 2.98 Å)"}, "lowest_mixture_of_other_formulas": [{"formula": "Y2Se3", "space_group": "Fddd", "share_of_atoms": 0.625, "formation_energy_eV_per_atom": -2.198, "structure_is_from": "the Materials Project"}, {"formula": "AuSe", "space_group": "C2/m", "share_of_atoms": 0.25, "formation_energy_eV_per_atom": -0.132, "structure_is_from": "the Materials Project"}, {"formula": "Au", "share_of_atoms": 0.125}], "energy_above_that_mixture_meV_per_atom": 93}, "notes_on_the_results": {"notes": ["With a gap as narrow as this crystal's, r²SCAN can put the wrong valley lowest, as it does in Ge.", "Through its 6 Se, Y shares edges with 2 Y and 4 Au, and corners with 8 Y (Y–Se–Y 122 to 138°) and 4 Au. Through its 4 Se, Au shares edges with 4 Y, and corners with 4 Y and 4 Au (Au–Se–Au 119°).", "Another structure of this formula, one built by analogy with a form of YAgSe₂, in space group Pnma, lies 37 meV per atom below the crystal. That structure has a formation energy of −1.350 eV per atom and 26.7 Å³ per atom, and is listed with 16 atoms in its primitive cell. On its own mesh of k-points, that structure's gap is 1.9 eV in r²SCAN.", "No moments survive from a start with parallel spins.", "The band gap is indirect, from A to Γ. The least direct gap lies at Γ.", "At its size, the gap in r²SCAN is typically 20 to 40% too narrow, by our tests, and can be under half the real one."]}, "run_times": {"relaxation_and_ground_state": ["The learned potential PET-MAD, first guess at the structure, which DFT may not use (8 atoms): 30 s on 4 vCPUs (AMD EPYC).", "r²SCAN single point, 3 runs (8 atoms): from 10 s (72 k-points) to 15 s (48 k-points, spin-polarised) on 4 vCPUs (AMD EPYC), summing to 39 s.", "r²SCAN relaxation (8 atoms, 175 k-points, 5 steps): 19 s on 4 vCPUs (AMD EPYC).", "r²SCAN single point with band energies, 2 runs (8 atoms, 175 k-points): 14 s (bands at 15 k-points) and 28 s (bands at 88 k-points) on 4 vCPUs (AMD EPYC).", "r²SCAN+SOC single point with band energies (8 atoms, 72 k-points, bands at 11 k-points): 37 s on 4 vCPUs (AMD EPYC).", "Together these used 11 vCPU-minutes."]}}